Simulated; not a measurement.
{"formula": "CdSnAs2", "space_group": "I-42d", "property": "the elastic constants, and the bulk, shear and Young's moduli", "method": {"name": "small strains, starting from the crystal as relaxed in MS2", "program": "VASP 6.6.1", "run_in": "MS2", "as_run": ["VASP strained the relaxed crystal, in MS2."], "in_general": "The cell is strained slightly along each independent direction, its atoms are relaxed, and the elastic constants are read from the stresses, in the ground state's own method and magnetic order. The moduli are Hill's means for a dense polycrystal at 0 K. They say how a perfect crystal gives at first, and nothing of when it yields or breaks. Our DFT code, VASP or ABINIT gives the forces and stresses, and our own scripts fit the constants to them. Outside our DFT code they also relax the atoms, and they correct VASP's stress for its cutoff."}, "notes": ["VASP strained the relaxed crystal, in MS2."], "values": {"bulk_modulus_in_GPa": 52, "shear_modulus_in_GPa": 24, "Young's_modulus_in_GPa": 62}, "structure": {"cell": {"a": 6.132, "c": 12.058}, "sites": [["Cd", "4a", 0, 0, 0], ["Sn", "4b", 0, 0, 0.5], ["As", "8d", 0.2512, 0.25, 0.125]], "relaxed_in": "MS2", "starting_structure": "a calculated one from the Materials Project"}, "notes_on_the_results": {"notes": ["Elastic constants in GPa (atoms relaxed under strains of about 1%, x along a and y in the plane of a and b): C₁₁ = 73.5, C₁₂ = 42.3, C₁₃ = 42.2, C₃₃ = 72.0, C₄₄ = 31.5, C₆₆ = 31.4.", "A polycrystal, by Hill's mean: bulk modulus 52.5 GPa, shear modulus 23.6 GPa, Young's modulus 61.6 GPa, Poisson's ratio 0.30."]}, "run_times": {"this_calculation": ["The learned potential PET-OMat, finite-difference Hessian to precondition DFT's relaxation, 4 runs (8 atoms): 11 to 12 s each on 4 vCPUs (AMD EPYC), summing to 45 s.", "VASP, MS2 relaxation in a fixed cell for the elastic constants, 4 runs (8 atoms, 11×11×11 k-mesh): from 24 min (3 steps) to 64 min (4 steps) on 32 vCPUs (AMD EPYC), summing to 2.8 h.", "Together these used 89 vCPU-hours."]}}